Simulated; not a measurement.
{"formula": "Eu2Ta2O7Cl2", "space_group": "C2/m", "property": "Mössbauer parameters", "of": {"nucleus": "151Eu"}, "method": {"name": "r²SCAN", "program": "dft", "known_error": "In our tests its isomer shifts missed 26 measured ones by 1.3 mm/s on average, of a range of 14."}, "notes": ["The parameters are for atoms at rest. Velocities are for the γ ray of 21.54 keV. The coupling is eQVzz, for the ground level's tabulated quadrupole moment Q of +903 mb (Stone, IAEA, INDC(NDS)-0833, 2021).", "The isomer shift is against EuF₃, from the density at the nucleus by a straight line that is fitted to the measured shifts of 26 sites. It spreads the shifts of Eu(II) about half as widely again as they are measured. For Eu(III) it has held only in oxides and a fluoride. Beside Cl and Br, r²SCAN left that ion partly divalent, and its shift 4 mm/s too low. We haven't compared this nucleus's calculated couplings with measured ones.", "Spin–orbit coupling is left out, which can move the gradients at and beside Eu and Ta. In our tests it moved some heavy elements' by next to nothing, and Bi's in Bi₂Se₃ by over half.", "The gradients are those of the magnetic state, whose order, uneven filling of the orbitals or slight distortion can give a site a gradient or an asymmetry that the structure's symmetry forbids.", "The remaining notes are on the crystal's structure and ground state.", "r²SCAN puts Eu's filled 4f levels too high, which narrows the gap of a compound of divalent Eu or closes it, and its volume can be 5% too small. It also binds trivalent Eu too weakly, by about 0.6 eV for each Eu atom beyond its usual error, in our test against measurement.", "Beside the open 4f shell of trivalent Ce, Eu or Yb, the gap in r²SCAN usually opens at the 4f levels, and was 4 to 8 times too narrow in our tests on five oxides.", "r²SCAN can choose the wrong magnetic order, or give one to a crystal that really has none."], "caution": "The crystal's structure or ground state is in some doubt; see the notes after the results.", "values": {"sites": {"Eu": {"isomer_shift_mm_per_s": 0.3, "quadrupole_coupling_mm_per_s": null}}}, "structure": {"cell": {"a": 15.417, "b": 3.9, "c": 6.853, "beta": 114.01}, "sites": [["Eu", "4i", 0.3051, 0, 0.3372], ["Ta", "4i", 0.0344, 0, 0.3007], ["O", "2a", 0, 0, 0], ["O", "4i", 0.0808, 0, 0.6558], ["O", "4i", 0.1765, 0, 0.4371], ["O", "4i", 0.4511, 0, 0.6583], ["Cl", "4i", 0.3208, 0, 0.9336]], "relaxed_in": "r²SCAN", "starting_structure": "a calculated one, made by putting other elements into a structure from the Materials Project or the Crystallography Open Database and relaxing it with the learned potential PET-OMat"}, "ground_state": {"method": "r²SCAN", "program": "dft", "energy_above_hull_meV_per_atom": 5, "magnetic_order": "ferromagnetic", "kind_of_order_is_decided_in_this_method": false}, "notes_on_the_results": {"notes": ["At Eu the calculation gives a quadrupole coupling eQVzz of −4.35 mm/s, from Vzz = −3.46 along a and η = 0.22, with Vzz in 10²¹ V/m².", "No quadrupole coupling is given as a value, since the f shell isn't half full, and this calculation can't be relied on for which of its orbitals are filled.", "No hyperfine field is given, since in our tests at Eu and Gd its contact part was 3 to 8 times the whole measured field.", "The remaining notes are on the crystal's structure and ground state.", "Its Eu has a moment of about 6 μB, which marks it as trivalent, or nearly so. The real trivalent ion has no moment in its ground state, since its orbital moment, which is left out here, cancels its spin. r²SCAN also puts its one empty majority-spin 4f level at or just above the Fermi level, which closes any real gap or makes it far too narrow.", "The magnetic order is undecided, since the lowest states are too close to rank with confidence.", "The gap depends on the order: in r²SCAN and on the same k-points, another state, with opposed spins and no net moment, has a gap that is 0.06 eV wider."]}, "run_times": {"this_property": ["r²SCAN single point with electric field gradients (13 atoms, 192 k-points, spin-polarised): 48 s on 16 vCPUs (Intel Xeon)."]}}